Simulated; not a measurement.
{"formula": "V5Ge3", "space_group": "P6_3/mcm", "property": "relaxed structure and formation energy", "method": {"name": "r²SCAN", "program": "dft", "known_error": "On magnetic metals in our tests, it missed measured formation enthalpies by 0.08 eV per atom and volumes by 2% on average."}, "notes": ["A learned potential took the relaxation's first steps, and DFT finished it. No distortion of lower symmetry was looked for, except any that an order of spins or orbitals brings, so the crystal may be unstable against one.", "The hull is built from a list of measured and predicted phases of these elements, in the same method. Most of those were relaxed by a learned potential and then loosely by DFT, which in a few left the potential's cell as it was.", "In our tests the cohesive energies of 22 transition metals missed by 0.4 eV per atom on average, and a compound carries its elements' errors in proportion.", "The states at the Fermi level are averaged over about 0.1 eV.", "A label such as V1 counts that element's sites, in the structure's order.", "The formation energy is relative to bcc V and diamond Ge.", "A real form can lie above another if it is made at high pressure or temperature. DFT can also misrank two forms, as r²SCAN puts rutile above anatase, and hcp Co above bcc.", "r²SCAN can give a metal moments that are too large, or that the real one lacks, and can choose the wrong order."], "caution": "Some of these results are doubtful; see the notes after them.", "structure": {"cell": {"a": 7.296, "c": 4.972}, "sites": [["V", "4d", "1/3", "2/3", 0], ["V", "6g", 0.2503, 0, 0.25], ["Ge", "6g", 0.6103, 0, 0.25]], "relaxed_in": "r²SCAN", "before_relaxation": {"source": "a calculated one from the Materials Project", "space_group": "P6_3/mcm", "cell": {"a": 7.265, "c": 4.948}, "sites": [["V", "4d", "1/3", "2/3", 0], ["V", "6g", 0.2511, 0, 0.25], ["Ge", "6g", 0.6108, 0, 0.25]]}}, "values": {"formation_energy_eV_per_atom": -0.383, "energy_above_hull_meV_per_atom": 39, "cohesive_energy_eV_per_atom": 4.76, "band_gap_eV": 0.0, "states_at_fermi_level_per_eV_per_atom": 0.69, "unenhanced_sommerfeld_coefficient_mJ_per_K2_per_mol_of_atoms": 1.62, "density_g_per_cm3": 6.85, "volume_Å3_per_atom": 14.32, "magnetic_order": "ferrimagnetic", "kind_of_order_is_decided_in_this_method": true, "net_moment_μB_per_formula_unit": 1.63, "dimensions_of_bonding": 3, "is_polar": false, "nearest_neighbours_Å": {"V–Ge": 2.49, "V–V": 2.49}, "neighbours": {"V1": "8 V (2 at 2.49 and 6 at 3.05 Å) and 6 Ge at 2.57 Å", "V2": "5 Ge (2 at 2.49, 1 at 2.63 and 2 at 2.69 Å) and 10 V (4 at 3.05, 4 at 3.08 and 2 at 3.16 Å)", "Ge": "9 V at 2.49 to 2.69 Å and 2 Ge at 2.96 Å"}, "lowest_mixture_of_other_formulas": [{"formula": "V10Ge7", "space_group": "P-31m", "share_of_atoms": 0.773, "formation_energy_eV_per_atom": -0.37, "structure_is_by_analogy": true}, {"formula": "V3Ge", "space_group": "Pm-3n", "share_of_atoms": 0.227, "formation_energy_eV_per_atom": -0.384, "structure_is_from": "the Materials Project"}], "energy_above_that_mixture_meV_per_atom": -9}, "measured": ["Measured on V5Ge3 (I4/mcm): band gap 0 eV (metallic, no gap).", "Measured on V5Ge3 (tetragonal, I4/mcm): formation enthalpy -331.8 kJ/mol (298 K).", "Measured: volume 14.23 Å³/atom (diffraction)."], "notes_on_the_results": {"notes": ["The crystal lies 39 meV per atom above another structure of this formula, one from the Materials Project in space group I4/mcm. That structure has a formation energy of −0.422 eV per atom and 13.8 Å³ per atom, and is listed with 16 atoms in its primitive cell. On its own mesh of k-points, that structure's gap is zero in r²SCAN (a full calculation may find another magnetic order). The Materials Project or the COD lists a sample in that space group.", "By an estimate, a mixture with V₁₁Ge₈ (from the Materials Project, space group Pnma), which is not calculated here, lies about 13 meV per atom below the lowest calculated mixture of competing phases. Such an estimate is often off by about 5 meV per atom. The estimate rests on a stored DFT result in the DFT code's r²SCAN.", "The relaxed crystal is itself among the listed phases, one from the Materials Project, and the Materials Project or the COD lists a sample in its space group.", "A non-collinear magnetic order, of which none was calculated, is likely to be lower.", "In its magnetic order, a distortion strains the crystal by up to 0.6% and shifts atoms by up to 0.03 Å, which is averaged out in the structure that is given."]}, "run_times": {"relaxation_and_ground_state": ["r²SCAN single point, 2 runs (16 atoms): 22 s (288 k-points, light settings) and 57 s (80 k-points, spin-polarised) on 4 vCPUs (Intel Xeon).", "r²SCAN single point, 56 runs (spin-polarised): from 15 s to 9.8 min (both of those: 16 atoms, 288 k-points, light settings) on 16 vCPUs, summing to 1.8 h.", "r²SCAN single point, 4 runs (16 atoms, 288 k-points, spin-polarised, light settings): 3.1 to 4.8 min each on 32 vCPUs (AMD EPYC), summing to 15 min.", "r²SCAN relaxation, 5 runs (spin-polarised): from 68 s (16 atoms, 200 k-points, 5 steps) to 4.2 min (32 atoms, 108 k-points, 5 steps) on 16 vCPUs, summing to 11 min.", "r²SCAN single point, with its SCF unconverged, 2 runs (16 atoms, 288 k-points, spin-polarised, light settings): 7.4 to 8.3 min each on 16 vCPUs (AMD EPYC).", "r²SCAN single point with band energies (16 atoms, 480 k-points, bands at 276 k-points, spin-polarised): 3.4 min on 16 vCPUs (Intel Xeon).", "Together these used 45 vCPU-hours."]}}